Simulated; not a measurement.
{"fragment": "NiCp", "formula": "NiC5H5", "covered_by": "I*, 3 in the cell, or 3.2 a nm²", "abbreviations": {"Cp": "cyclopentadienyl, C5H5"}, "face": "NiAl(110)", "about": "Part of a network of reactions for the thermal atomic layer deposition of NiAl on itself. The slab was cut from the crystal at rev-vdW-DF2's lattice (a = 2.881 Å), and is 6.2 Å thick, with its lowest 50% of atoms held and Al and Ni outermost. In rev-vdW-DF2 it had the lowest surface energy of 8 endings of 5 low-index faces that aren't polar, each in its smallest cell, at chemical potentials midway between those of the film's equilibria with its two neighbouring solids. In rev-vdW-DF2's tests of this slab with Cl, CO and an adatom, a finer k-mesh than the energies' moved an energy of adsorption by up to 0.02 eV (1.2%), a wider cell (where the site was the same) by 0.01 eV (1.1%), and more held layers by 0.04 eV (2.9%), where the percentages are of those energies' mean size.", "method": "Plane-wave PAW DFT in our DFT code. rev-vdW-DF2 made the structures and vibrations, from starts that learned potentials proposed, and r²SCAN+rVV10, optB88-vdW and RPBE are single points on those structures. optB88-vdW is close kin to rev-vdW-DF2, so their agreement shows little. RPBE has no dispersion, so it binds large fragments too weakly, to the slab and to each other. A star marks what is adsorbed. Energies are electronic, with no zero-point energy unless they say so. PET-MAD ran with D3 dispersion. The slab is Al32Ni32, with its lowest 32 atoms held, in a cell of 0.94 nm² by 22.5 Å, with a dipole correction. Its k-mesh is 2×2 shifted for structures and 3×3 for energies, which are extrapolated from a Gaussian smearing of 0.2 eV. Each energy had a search for lower electronic states. rev-vdW-DF2's also tested for a magnet, and the other methods have spin only where it found one. In a bond or a structure the slab's atoms are marked (s) and the layer's (l), and z is from the slab's highest atom under the layer alone. Atoms count as bonded within 1.22 times the sum of their covalent radii plus 0.1 Å, and hollows of different stacking aren't told apart. Wavenumbers are with the slab held still, so by the reduced mass the stretch of a bond to one of its atoms is too low, by up to about half where that atom is much the lighter. The layer is held still too, so the stretch of a heavy atom's bond to one of its light atoms can be several times too low. The layer's copies are spectators, and whatever the equation names is added to them. Every structure has that same count, which stay whole on the slab but are arranged anew, and its energy is taken against the layer alone, as its own search arranged it, which needn't be the lowest way. What is added can squeeze the spectators into the rest of a small cell, which can cost more than on a wide face at this coverage. Only a metal atom that is added, bare or in a complex, may bond to spectators, and not if one of its ligands is their like. Any other bond to one counts as another species, and so as another step. Whether such a layer would form, or last at a process's temperature, isn't tested here.", "the_layer_alone_in_rev-vdW-DF2": {"copies_by_their_bonds": {"I to 2 Al and 2 Ni": 3}}, "known_errors": ["Against 9 binding energies of H, O and small molecules on Ru, Rh and Ir, derived from measurements, the mean absolute error was 0.33 eV (29% of the mean size) in rev-vdW-DF2, 0.49 (43%) in r²SCAN+rVV10, 0.33 (29%) in optB88-vdW and 0.29 (25%) in RPBE. In rev-vdW-DF2, all of them were too strong. RPBE's error is mostly that of NH₃ and two alkanes, which it binds too weakly or not at all. In rev-vdW-DF2, 7 differences between them of over 0.2 eV (0.61 on average) were 25% off, and 100% had the right sign. So rev-vdW-DF2 missed our pass mark (0.2 eV and 25%, with differences under 50% off and 85% right in sign). Trends between faces are barely tested. No measured case had a halogen, a precursor or a large ligand, or was on Mo or a compound.", "In all 26 whole reactions that were checked against tabulated enthalpies (of metal halides, carbonyls and RuO₄), all four methods put the way from the gaseous precursor to the film too far uphill, by a mean 1.6 to 1.9 eV a molecule (47% to 57% of the mean size). Their spread doesn't show this error, and how it's shared among the steps is unknown.", "That check is of clean faces. Among spectators only two values were checked, water's binding among O on Ru and CO's barrier to burning among O on Rh (with 0.44 of a layer, against the measured 0.5), and the mean absolute error was 0.18 eV (20% of the mean size) in rev-vdW-DF2, 0.33 (37%) in r²SCAN+rVV10, 0.18 (21%) in optB88-vdW and 0.27 (30%) in RPBE. These are too few for a pass.", "A lower arrangement may exist. A fragment that is no step's reactant has seldom had such a start.", "Of 161 random states and tops on covered faces, a search twice as long from another seed found one lower by over 0.1 eV for 29 (18%), by 1.12 eV at most, and only a higher one for 25. It found one for 1 of the 2 that had none.", "In 14 random cases with no spin in the narrower cells, VASP's r²SCAN+rVV10 gave the saddles' heights over their two ends within 0.008 eV of this program's on average (1.0% of their mean size), and 0.04 eV at worst."], "search": "The learned potential PET-MAD relaxed 56 starts, and then 32 changes to the lowest. Another learned potential relaxed the lowest again. DFT relaxed 2 of the proposed structures.", "reaction": "Ni(solid) + 5 CH4(g) → Ni(Cp)* + 7.5 H2(g)", "its_energy_eV": {"covered": {"rev-vdW-DF2": 4.8, "r²SCAN+rVV10": 5.48, "optB88-vdW": 4.73, "RPBE": 6.22, "range": "1.49 eV, 28% of their mean size (0.75 eV without RPBE)", "signs": "agree"}, "clean": {"rev-vdW-DF2": 4.96, "r²SCAN+rVV10": 5.62, "optB88-vdW": 4.93, "RPBE": 6.16}}, "rise_from_the_clean_face_eV": {"rev-vdW-DF2": -0.15, "r²SCAN+rVV10": -0.14, "optB88-vdW": -0.2, "RPBE": 0.06, "range": "0.26 eV, 189% of their mean size (0.06 eV without RPBE)", "signs": "differ, but only by RPBE's"}, "in_rev-vdW-DF2": {"bonded": "Ni to 2 Al and 2 Ni", "bonded_on_the_clean_face": "Ni to 2 Al and 2 Ni", "bonds_to_the_slab_Å": {"Ni1–Ni(s)": [2.41, 2.42], "Ni1–Al(s)": [2.48, 2.49]}, "own_bonds_Å": {"Ni1–C2": 2.11, "Ni1–C4": 2.11, "C2–C4": 1.43, "Ni1–C6": 2.11, "C4–C6": 1.43, "Ni1–C8": 2.11, "C6–C8": 1.43, "Ni1–C10": 2.11, "C2–C10": 1.43, "C8–C10": 1.43}, "bader_charge_e": -0.57, "bader_charges_e": {"Ni1": -0.31, "C2": -0.12, "C4": -0.1, "C6": -0.1, "C8": -0.1, "C10": -0.1}, "work_function_eV": {"the_layer_alone": 4.39, "with_it": 4.29}, "wavenumbers_cm-1": "55 67 74 121 134 140 292 302 362 564 567 783 792 794 809 810 872 873 988 989 1033 1036 1105 1239 1320 1324 1400 1401 3125 3129 3139 3141 3150", "to_the_nearest_spectators_Å": ["H9–I(l) 3.17", "H7–I(l) 3.18", "H11–I(l) 3.78"], "structure_Å": "Ni1 0.00 0.00 1.64; C2 1.04 -0.77 3.31; H3 1.91 -1.42 3.29; C4 1.06 0.66 3.34; H5 1.94 1.29 3.32; C6 -0.30 1.12 3.41; H7 -0.62 2.16 3.45; C8 -1.15 -0.03 3.41; H9 -2.24 -0.02 3.46; C10 -0.33 -1.19 3.34; H11 -0.68 -2.22 3.33; Al(s) -1.60 1.13 0.10; Al(s) 1.57 -1.12 0.08; Ni(s) 0.88 1.28 -0.20; Ni(s) -0.92 -1.26 -0.20; I(l) -5.11 0.09 2.13; I(l) -1.82 4.79 2.14; I(l) -3.14 -4.84 2.15"}, "run_times": ["a search for a fragment's layers with the learned potential PET-MAD (74 atoms): 964 s on 16 vCPUs (AMD EPYC).", "anneals by molecular dynamics, and relaxations with a learned potential, and not DFT (67 atoms): 43 s on one shared H100.", "relaxations with a learned potential, and not DFT, 2 runs (67 to 78 atoms): 1 to 2 s each on one shared H100.", "rev-vdW-DF2 relaxation of a slab in our DFT code, 6 runs (67 to 78 atoms): 32 to 187 s each on 16 vCPUs (AMD EPYC, Intel Xeon).", "rev-vdW-DF2 single point on a slab in our DFT code, with a search for lower electronic states, 3 runs (67 to 78 atoms): 24 to 289 s each on 16 vCPUs (AMD EPYC, Intel Xeon).", "a search for a fragment's poses with the learned potential PET-MAD (75 atoms): 153 s on 16 vCPUs (AMD EPYC).", "a search for a fragment's poses among spectators with the learned potential PET-MAD (78 atoms): 273 s on 16 vCPUs (Intel Xeon).", "r²SCAN+rVV10 single point on a slab in our DFT code, with a search for lower electronic states, 2 runs (67 to 78 atoms): 126 to 200 s each on 16 vCPUs (AMD EPYC).", "optB88-vdW single point on a slab in our DFT code, with a search for lower electronic states, 2 runs (67 to 78 atoms): 36 to 41 s each on 16 vCPUs (AMD EPYC).", "RPBE single point on a slab in our DFT code, with a search for lower electronic states, 2 runs (67 to 78 atoms): 20 to 35 s each on 16 vCPUs (AMD EPYC).", "rev-vdW-DF2 force constants of an adsorbate by finite differences in our DFT code, 2 runs (78 atoms): 303 to 305 s each on 16 vCPUs (AMD EPYC)."]}